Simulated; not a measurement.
{"formula": "Ba6La2Fe4O15", "space_group": "Cc", "property": "magnetic ground state among collinear orders", "method": {"name": "r²SCAN+U (U = 2.5 eV on Fe)", "program": "dft", "known_error": "On oxides and halides with a U in our tests, it told rightly whether a magnet has a net moment or is an antiferromagnet in 158 of 184, missed measured ordered moments by 0.3 μB on average, and gave an order to 10 of 11 that really have none. Its competing phases and elements may have used any of our builds. Put on one zero, their energies agreed within 0.13 meV per atom in nine of ten, but about one magnetic run in fifty ended in another state."}, "notes": ["The moments are spins alone, and a site's is that within a sphere whose radius is about 0.4 of its atom's shortest bond.", "A label such as Fe1 counts that element's sites, in the structure's order.", "In our tests on oxides, the gap in r²SCAN with a U missed measured ones by 0.5 eV on average, and was about as often too wide as too narrow."], "caution": "Some of these results are doubtful; see the notes after them.", "values": {"magnetic_order": "ferrimagnetic", "kind_of_order_is_decided_in_this_method": false, "net_moment_μB_per_formula_unit": 10.0, "magnetisation_T": 0.27, "site_moments_μB": {"Fe1": 3.66, "Fe2": 3.66, "Fe3": 3.66, "Fe4": -3.84, "O1": -0.12, "O2": 0.19, "O3": -0.14, "O4": 0.1, "O5": 0.17, "O6": 0.17, "O7": 0.2, "O8": 0.19, "O9": 0.17, "O10": 0.2, "O11": 0.16, "O12": 0.2, "O13": 0.1, "O14": -0.16, "O15": 0.09}, "list_of_orders": [{"order": "the ground state's order (spins opposed in all of the Fe3–Fe4 pairs at 4.12 Å, all of the Fe2–Fe4 pairs at 4.13 Å, all of the Fe1–Fe4 pairs at 4.14 Å, none of the Fe2–Fe2 pairs at 5.00 Å and none of the Fe1–Fe3 pairs at 5.02 Å)", "energy_meV_per_magnetic_atom": -57}, {"order": "spins opposed in all of the Fe3–Fe4 pairs at 4.12 Å, all of the Fe2–Fe4 pairs at 4.13 Å, all of the Fe1–Fe4 pairs at 4.14 Å, all of the Fe2–Fe2 pairs at 5.00 Å and none of the Fe1–Fe3 pairs at 5.02 Å", "energy_meV_per_magnetic_atom": -56}, {"order": "spins opposed in all of the Fe3–Fe4 pairs at 4.12 Å, all of the Fe2–Fe4 pairs at 4.13 Å, all of the Fe1–Fe4 pairs at 4.14 Å, none of the Fe2–Fe2 pairs at 5.00 Å and all of the Fe1–Fe3 pairs at 5.02 Å", "energy_meV_per_magnetic_atom": -56}, {"order": "parallel spins", "energy_meV_per_magnetic_atom": 0}]}, "structure": {"cell": {"a": 11.97, "b": 20.516, "c": 7.13, "beta": 90.36}, "sites": [["Ba", "4a", 0, 0.0022, 0], ["Ba", "4a", 0.0007, 0.3329, 0.0242], ["Ba", "4a", 0.0103, 0.1741, 0.3402], ["Ba", "4a", 0.2213, 0.2652, 0.6716], ["Ba", "4a", 0.2349, 0.4154, 0.3361], ["Ba", "4a", 0.2597, 0.0901, 0.8287], ["La", "4a", 0.2852, 0.2423, 0.1693], ["La", "4a", 0.4956, 0.0211, 0.1662], ["Fe", "4a", 0.0078, 0.1775, 0.8342], ["Fe", "4a", 0.23, 0.4145, 0.8419], ["Fe", "4a", 0.267, 0.0891, 0.329], ["Fe", "4a", 0.5012, 0.1656, 0.9793], ["O", "4a", -0.0014, 0.4169, 0.3308], ["O", "4a", 0.0344, 0.0984, 0.7158], ["O", "4a", 0.1209, 0.295, 0.3275], ["O", "4a", 0.122, 0.3823, 0.6625], ["O", "4a", 0.1281, 0.1997, 0.9951], ["O", "4a", 0.1281, 0.4665, 0.9752], ["O", "4a", 0.1353, 0.0545, 0.2371], ["O", "4a", 0.2444, 0.1678, 0.4518], ["O", "4a", 0.2754, 0.3436, 0.991], ["O", "4a", 0.3446, 0.4631, 0.739], ["O", "4a", 0.3571, 0.0307, 0.4676], ["O", "4a", 0.3709, 0.3151, 0.4523], ["O", "4a", 0.3731, 0.1213, 0.1512], ["O", "4a", 0.3815, 0.2069, 0.8426], ["O", "4a", 0.4953, 0.2487, 0.1669]], "relaxed_in": "r²SCAN+U (U = 2.5 eV on Fe)", "starting_structure": "a calculated one from the Materials Project"}, "ground_state": {"method": "r²SCAN+U", "program": "dft", "energy_above_hull_meV_per_atom": 0}, "notes_on_the_results": {"notes": ["By their coarse meshes of k-points, the list's energies can be several meV off.", "The magnetic order is undecided, since the lowest states are too close to rank with confidence. One of them has opposed spins and no net moment, and the values are for another. Spins are opposed in all of the Fe3–Fe4 pairs at 4.08 Å and in all of the Fe1–Fe4 pairs at 4.09 Å. The pairs that O bridges at over 140° are Fe–O–Fe at 4.08 Å (173°) and 4.10 Å (173 to 174°), all opposed.", "This is the lowest state found from 70 collinear starts. The list's distances and energies, per Fe, are from rougher runs with fewer k-points, on the structure relaxed from parallel spins. With the two compared states relaxed and with the full k-points, this state lies 59 meV per Fe below parallel spins. The gap depends on the order: in r²SCAN+U and on the same k-points, another state, with opposed spins and no net moment, has a gap that is 0.09 eV wider. The list leaves out further states, from −55 up."]}}